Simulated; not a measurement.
{"formula": "K2ThO3", "space_group": "C2/m", "property": "refractive index and optical absorption", "method": {"name": "r²SCAN by independent particles, moved to HSE06's gap, without excitons, local fields, phonons or spin–orbit coupling", "program": "dft", "known_error": "In our tests on 54 crystals with direct gaps over 1.2 eV, it missed the refractive index measured below the gap by 3% on average, while Abbe numbers were about a quarter too high, and absorption near the edge was often only half the measured."}, "notes": ["The remaining notes are on the crystal's structure and ground state.", "The gap in r²SCAN is typically 20 to 30% too narrow, by our tests.", "With spin–orbit coupling a gap in r²SCAN is usually too narrow, so it needn't be nearer the real one than the gap without."], "caution": "Some of these results are doubtful; see the notes after them.", "values": {"refractive_index_at_long_wavelengths": 1.78, "electronic_permittivity": 3.16, "refractive_index_at_589_nm": 1.8, "refractive_index_at_589_nm_by_polarisation": {"perpendicular to the ab plane": 1.77, "along b": 1.82, "along a": 1.82}, "birefringence_at_long_wavelengths": 0.054, "birefringence_at_589_nm": 0.058, "abbe_number": 42, "onset_of_direct_absorption_at_1_per_μm_eV": 5.6, "onset_above_band_gap_eV": 0.34, "onset_of_direct_absorption_at_10_per_μm_eV": 6.17, "direct_absorption_at_589_nm_per_μm": 0, "efficiency_of_an_ideal_solar_cell_0.5_μm_thick_by_direct_absorption_percent": 0.0}, "structure": {"cell": {"a": 6.428, "b": 11.089, "c": 6.632, "beta": 109.3}, "sites": [["K", "2a", 0, 0, 0], ["K", "2d", 0, 0.5, 0.5], ["K", "4g", 0, 0.3436, 0], ["Th", "4h", 0, 0.1673, 0.5], ["O", "4i", 0.1851, 0, 0.6974], ["O", "8j", 0.2403, 0.1918, 0.3024]], "relaxed_in": "r²SCAN", "starting_structure": "a calculated one from the Alexandria database"}, "ground_state": {"method": "r²SCAN", "program": "dft", "energy_above_hull_meV_per_atom": 0, "magnetic_order": "none"}, "notes_on_the_results": {"notes": ["Every transition is moved up by 0.91 eV, which makes the least direct gap 5.27 eV, as in HSE06. That is also its band gap.", "The transition across r²SCAN's least direct gap, at Γ, is forbidden or nearly so: its Kane energy 2|p|²/m is under 0.01 eV. The first transition at that point whose mean Kane energy is 1 eV or more lies 0.32 eV higher.", "Direct absorption that is under 1 per μm, but can still matter in a thick piece, begins at the least direct gap of 5.27 eV.", "The polarisations' onsets lie close together: their spread, from where one reaches 1 per μm to where all do, is 0.08 eV.", "Up to 12 eV, the mean ε₂, smoothed by 0.1 eV, has peaks of 4.2 at 8.7 eV and 3.4 at 10.8 eV.", "Spin–orbit coupling, which is left out, narrows the least direct gap by 0.21 eV, and may move the onsets by as much.", "The onsets share the error of HSE06's gap. In our tests on crystals other than halides to which it gave 4 to 6 eV, HSE06 missed 14 measured band gaps by 0.4 eV on average, nearly always too narrow, and 28 edges of absorption by as much, either way."]}, "run_times": {"this_property": ["HSE06 single point with band energies (12 atoms, 3×3×3 k-mesh, bands at 7 k-points): 18 s on 16 vCPUs (Intel Xeon).", "r²SCAN single point with independent-particle optics (12 atoms, 84 k-points, 117 bands, k·p interpolation between the k-points): 41 s on 4 vCPUs (AMD EPYC).", "r²SCAN single point with independent-particle optics (12 atoms, 84 k-points, 1 k-point for the optics, 48 empty bands): 22 s on 4 vCPUs (Intel Xeon).", "Together these used 9.0 vCPU-minutes."]}}